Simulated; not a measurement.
{"formula": "ZnGeN2", "space_group": "Pna2_1", "property": "elastic stiffness", "method": {"name": "r²SCAN, from the stresses under strains of about 1% with the atoms relaxed, at 0 K", "program": "dft", "known_error": "In our tests of r²SCAN on semiconductors and insulators without moments, the bulk modulus was typically 6% from the measured one (167 crystals), and the shear modulus 4%, mostly too high (57)."}, "notes": ["The constants are the independent ones, in Voigt's notation, with x along a and y in the plane of a and b.", "The first three moduli are a polycrystal's, as Hill's means of Reuss's and Voigt's bounds, and they give the sound speeds and the Debye temperature. The hydrostatic bulk modulus is a single crystal's, in the limit of zero pressure. The minimum conductivity is Cahill's estimate of what vibrations alone would carry in the same solid fully disordered, at high temperature, and isn't the crystal's.", "An elastically stable crystal can still have unstable vibrations.", "The remaining notes are on the crystal's structure and ground state.", "The gap in r²SCAN is typically 20 to 30% too narrow, by our tests."], "values": {"bulk_modulus_GPa": 186, "shear_modulus_GPa": 104, "young_modulus_GPa": 262, "poisson_ratio": 0.26, "elastically_stable": true, "elastic_constants_GPa": {"C11": 334, "C12": 129, "C13": 89.4, "C22": 325, "C23": 97.3, "C33": 381, "C44": 93.8, "C55": 84.5, "C66": 107}, "density_g_per_cm3": 6.07, "hydrostatic_bulk_modulus_GPa": 186, "bulk_modulus_bounds_GPa": [186, 186], "shear_modulus_bounds_GPa": [102, 105], "universal_anisotropy_index": 0.15, "bulk_over_shear_modulus": 1.79, "young_moduli_along_x_y_z_GPa": [275, 264, 343], "linear_compressibilities_along_x_y_z_per_TPa": [1.82, 1.84, 1.73], "longitudinal_sound_speed_km_per_s": 7.3, "transverse_sound_speed_km_per_s": 4.13, "mean_sound_speed_km_per_s": 4.59, "debye_temperature_K": 609, "minimum_lattice_thermal_conductivity_W_per_m_K": 1.7}, "structure": {"cell": {"a": 5.447, "b": 6.425, "c": 5.187}, "sites": [["Zn", "4a", 0.0837, 0.1245, 0], ["Ge", "4a", 0.0766, 0.6254, 0.0009], ["N", "4a", 0.0661, 0.61, 0.3596], ["N", "4a", 0.0979, 0.1403, 0.393]], "relaxed_in": "r²SCAN", "starting_structure": "a measured one from the Crystallography Open Database"}, "ground_state": {"method": "r²SCAN", "program": "dft", "energy_above_hull_meV_per_atom": 0, "magnetic_order": "none"}, "run_times": {"this_property": ["r²SCAN relaxation in a fixed cell for the elastic constants, 6 runs (16 atoms, 96 k-points): from 20 s (5 steps) to 44 s (6 steps) on 16 vCPUs, summing to 3.6 min."]}}